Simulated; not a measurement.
{"formula": "MoAlB4", "space_group": "Immm", "property": "electric field gradients and quadrupole couplings", "method": {"name": "r²SCAN", "program": "dft", "known_error": "In our tests on 74 crystals, 83 quadrupole couplings of various elements lay typically 10% from the measured ones, and within 25% four times in five, though small ones can be far off."}, "notes": ["The gradients are for atoms at rest. Vzz is the tensor's principal value of largest size. A coupling is the size of eQVzz/h, for the isotope's tabulated quadrupole moment Q (Stone, IAEA, INDC(NDS)-0833, 2021)."], "caution": "Some of these results are doubtful; see the notes after them.", "values": {"sites": {"Mo": {"Vzz_1e21_V_per_m2": 2.99, "asymmetry": 0.17, "isotope": "95Mo", "quadrupole_coupling_size_MHz": 1.59, "highest_NQR_line_MHz": 0.474}, "Al": {"Vzz_1e21_V_per_m2": 0.95, "asymmetry": 0.4, "Vzz_axis": "along c", "isotope": "27Al", "quadrupole_coupling_size_MHz": 3.37, "highest_NQR_line_MHz": 0.982}, "B": {"Vzz_1e21_V_per_m2": 0.97, "asymmetry": 0.47, "isotope": "11B", "quadrupole_coupling_size_MHz": 0.957, "highest_NQR_line_MHz": 0.496}}}, "structure": {"cell": {"a": 2.973, "b": 5.14, "c": 6.715}, "sites": [["Mo", "2a", 0, 0, 0], ["Al", "2c", 0.5, 0.5, 0], ["B", "8l", 0, 0.3361, 0.2448]], "relaxed_in": "r²SCAN", "starting_structure": "a calculated one from the Open Quantum Materials Database"}, "ground_state": {"method": "r²SCAN", "program": "dft", "energy_above_hull_meV_per_atom": 43, "magnetic_order": "none"}, "notes_on_the_results": {"notes": ["By Löwdin's projections, Al's p orbital along the axis of Vzz holds 0.40 electrons, and the two across it 0.50 each on average. These counts move charge from anions to cations, so they compare only between sites with like neighbours, and to about 0.03 electron. In our tests an imbalance of under 0.2 electron followed the gradient poorly.", "At Mo and B, a coarser mesh of k-points may change the gradient by up to a quarter, or by 0.04 × 10²¹ V/m² where it is small."]}, "run_times": {"this_property": ["r²SCAN single point with electric field gradients, 2 runs (6 atoms): 5 s (4,320 k-points) and 7 s (7,776 k-points) on 16 vCPUs (AMD EPYC).", "r²SCAN single point (6 atoms, 1,728 k-points): 9 s on 4 vCPUs (AMD EPYC).", "Together these used 3.8 vCPU-minutes."]}}